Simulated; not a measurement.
{"formula": "KV2O4(IO3)3", "space_group": "Ima2", "property": "band gap", "method": {"name": "HSE06, without phonons or spin–orbit coupling, but for the values that name the coupling", "program": "dft", "known_error": "In our tests on 25 oxides of early transition metals to which it gave 2 to 4 eV, HSE06 missed the measured gap, mostly an edge of absorption, by 0.4 eV on average, and was usually too wide."}, "notes": ["HSE06's band edges were sought on its k-mesh, at points where the ground state's bands lie at or near their edges, and where its own levels pointed to a narrower gap. So a place that symmetry doesn't fix is usually taken from those bands, and is only rough.", "The change that spin–orbit coupling makes to the gap is from HSE06 made self-consistent with it.", "Coordinates of k are in the reciprocal axes of the conventional cell."], "values": {"band_gap_eV": 2.8, "gap_type": "indirect, but nearly direct", "valence_top_at": "near k = (0.83, 0, 0)", "conduction_bottom_at": "zone-boundary point k = (1, 0, 0)", "least_direct_gap_eV": 2.82, "least_direct_gap_at": "zone-boundary point k = (1, 0, 0)", "band_gap_with_spin_orbit_eV": 2.8, "least_direct_gap_with_spin_orbit_eV": 2.81}, "structure": {"cell": {"a": 13.806, "b": 10.267, "c": 8.093}, "sites": [["K", "4b", 0.25, 0.1064, 0.0047], ["V", "8c", 0.129, 0.017, 0.4594], ["I", "4b", 0.25, 0.7199, 0.2141], ["I", "8c", 0.0113, 0.2457, 0.2268], ["O", "4a", 0, 0, 0.5043], ["O", "4b", 0.25, 0.5191, 0.8795], ["O", "4b", 0.25, 0.6525, 0.4179], ["O", "8c", 0.0408, 0.1581, 0.9037], ["O", "8c", 0.1005, 0.11, 0.2551], ["O", "8c", 0.0973, 0.6597, 0.7982], ["O", "8c", 0.1496, 0.6175, 0.1309], ["O", "8c", 0.1531, 0.141, 0.5743]], "relaxed_in": "r²SCAN", "starting_structure": "a measured one from the Crystallography Open Database"}, "ground_state": {"method": "r²SCAN", "program": "dft", "energy_above_hull_meV_per_atom": 4, "band_gap_eV": 1.85, "band_gap_with_spin_orbit_eV": 1.85, "magnetic_order": "none"}, "notes_on_the_results": {"notes": ["At their nearest, the two edges' k-points lie 0.08 Å⁻¹ apart."]}, "run_times": {"this_property": ["HSE06 single point with band energies (38 atoms, 3×3×3 k-mesh, bands at 6 k-points): 64 s on 32 vCPUs (AMD EPYC).", "HSE06 single point with band energies (38 atoms, 2×2×2 k-mesh, bands at 1 k-point): 32 s on 16 vCPUs (AMD EPYC).", "HSE06+SOC single point with band energies (38 atoms, 2×2×2 k-mesh, bands at 1 k-point): 75 s on 32 vCPUs (AMD EPYC).", "Together these used 83 vCPU-minutes."]}}